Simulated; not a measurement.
{"formula": "LaY2Ni4Al2", "space_group": "C2/m", "property": "electron–phonon coupling and superconductivity", "method": {"name": "Harmonic phonons and their coupling to the electrons by linear response in r²SCAN, without spin–orbit coupling, and then the isotropic Eliashberg equations, with an assumed μ* of 0.13, the conventional value (arXiv:cond-mat/9604124), which we take at the phonons' root mean square energy", "program": "dft", "known_error": "In our tests on 39 superconductors it gave 0.3 to 5.5 times the measured transition temperature, and typically 1.3 times, on 20 its λ was typically 1.5 times the value inferred from experiment, and a few metals that hardly superconduct, or don't, got transitions of up to 12 K."}, "notes": ["The mesh of phonons stands for a supercell 12 Å wide. The electrons' smearing of 0.4 eV, with which the phonons were calculated, can hide a weak charge-density wave. For the sums over the Fermi surface, the phonons and their coupling were interpolated onto a much denser mesh.", "In our test, V and two compounds of Ni got three to five times their measured transitions, and other crystals that are rich in V, Cr or Ni may too.", "Our own script gets the gap at 0 K, which is Δ and not 2Δ, from the isotropic transition by Mitrović's fit, the coherence length from that gap, and the penetration depth from λ and the plasma energy, as means over directions for a crystal without defects."], "caution": "Some of these results are doubtful; see the notes after them.", "structure": {"cell": {"a": 10.029, "b": 4.153, "c": 8.114, "beta": 98.19}, "sites": [["La", "2a", 0, 0, 0], ["Y", "4i", 0.374, 0, 0.6149], ["Ni", "4i", 0.0862, 0, 0.6307], ["Ni", "4i", 0.2603, 0, 0.9116], ["Al", "4i", 0.3205, 0, 0.2201]], "relaxed_in": "r²SCAN", "starting_structure": "a calculated one from the Open Quantum Materials Database"}, "values": {"electron_phonon_coupling_lambda": 0.41, "lambda_by_the_element_that_moves": {"La": 0.07, "Y": 0.1, "Ni": 0.18, "Al": 0.06}, "three_lowest_branches_share_of_lambda_percent": 23, "most_strongly_coupled_share_of_the_zone_that_gives_half_of_lambda_percent": 45, "superconducting_temperature_K": 0.31, "superconducting_temperature_at_other_mu_star_K": {"0.10": 0.71, "0.16": 0.11}, "superconducting_temperature_anisotropic_K": 0.47, "superconducting_temperature_by_mcmillans_formula_K": 0.37, "superconducting_temperature_by_allen_and_dynes_formula_K": 0.37, "superconducting_gap_meV": 0.048, "london_penetration_depth_nm": 75, "coherence_length_nm": 980, "sommerfeld_coefficient_with_phonon_enhancement_mJ_per_K2_per_mol_of_formula_units": 21, "states_of_both_spins_at_fermi_level_per_eV_per_atom": 0.7, "plasma_energy_eV": 3.1, "root_mean_square_fermi_speed_1e6_m_per_s": 0.31, "coupling_weighted_logarithmic_mean_phonon_energy_meV": 14, "coupling_weighted_root_mean_square_phonon_energy_meV": 18, "lambda_times_mean_square_phonon_energy_meV2": 130, "phonon_energy_below_which_half_of_lambda_lies_meV": 15, "highest_phonon_energy_meV": 43}, "ground_state": {"method": "r²SCAN", "program": "dft", "energy_above_hull_meV_per_atom": 0, "magnetic_order": "none"}, "notes_on_the_results": {"notes": ["The anisotropic transition temperature is from equations that let the gap vary over the Fermi surface, and follow the density of states away from the Fermi level. At a quarter of that temperature, the middle 90% of the states at the Fermi level have gaps of 0.049 to 0.095 meV, a spread of 67% of their mean. With a transition under 1 K, that spread is unsure, and isn't among the values.", "With an eighth of the points on the mesh for the Fermi surface, λ comes out within 1%, and the transition within 0.1 K. The full mesh's density of states is within 3% of the converged one. The phonons' own mesh wasn't refined. The phonons were calculated directly at none of the wavevectors that would double the primitive cell, so an instability there could be missed."]}, "run_times": {"this_property": ["r²SCAN single point (9 atoms, 60 k-points): 4 s on 4 vCPUs (AMD EPYC).", "r²SCAN single point (9 atoms, 576 k-points): 9 s on 16 vCPUs (AMD EPYC).", "r²SCAN relaxation (9 atoms, 240 k-points, 2 steps): 4 s on 16 vCPUs (AMD EPYC).", "r²SCAN DFPT electron–phonon coupling with its ground state, Boltzmann resistivity and Eliashberg equations (9 atoms, 243 k-points, 9-point q-mesh, 4,608-point fine k- and q-mesh): 57 min on 60 vCPUs (AMD EPYC).", "Together these used 57 vCPU-hours."]}}